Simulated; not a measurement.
{"formula": "HfFeRhSn", "space_group": "F-43m", "property": "altermagnetism and spin splitting", "method": {"name": "r²SCAN", "program": "dft", "known_error": "Its classing of a given order agreed with a second analysis for all 137 antiferromagnets in our tests, so it is as sure as the calculated order and structure."}, "notes": ["The values leave out spin–orbit coupling.", "The remaining notes are on the crystal's structure and ground state.", "r²SCAN puts the magnetic metals Cr, Fe and Co too low in energy beside many of their compounds, so one that has been made can seem unstable, most of all where that element is among its competing phases.", "r²SCAN can give a metal moments that are too large, or that the real one lacks, and can choose the wrong order."], "caution": "The crystal's structure or ground state is in some doubt; see the notes after the results.", "values": {"is_altermagnet": false, "largest_spin_moment_within_a_sphere_μB": 2.1}, "structure": {"cell": {"a": 6.376}, "sites": [["Hf", "4a", 0, 0, 0], ["Fe", "4c", 0.25, 0.25, 0.25], ["Rh", "4d", 0.75, 0.75, 0.75], ["Sn", "4b", 0.5, 0.5, 0.5]], "relaxed_in": "r²SCAN", "starting_structure": "a calculated one from the Open Quantum Materials Database"}, "ground_state": {"method": "r²SCAN", "program": "dft", "energy_above_hull_meV_per_atom": 76, "magnetic_order": "antiferromagnetic"}, "notes_on_the_results": {"notes": ["In the calculated order, spins are opposed in 2/3 of the Fe–Fe pairs at 4.51 Å and in none at 6.38 Å. The real crystal's pattern can be another.", "It isn't an altermagnet, since a translation takes one spin's atoms to the other's, which makes the two spins' bands the same at every k-point. None of the orders that were searched is one.", "The remaining notes are on the crystal's structure and ground state.", "In its magnetic order, a distortion strains the crystal by up to 0.2%, which is averaged out in the structure that is given."]}}